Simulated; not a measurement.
{"formula": "TiNI", "space_group": "Pmmn", "property": "surface energy and work function", "of": {"face": "(0 0 1)", "termination": "I, with Ti at 2.19 Å beneath it as cut"}, "method": {"name": "r²SCAN+rVV10 on a slab", "program": "dft", "known_error": "In our r²SCAN tests, work functions were 0.2 eV too low on average and up to 0.7 (37 faces of 16 crystals), and five elements' mean surface energies within 21% of measurement; compounds' are untested."}, "notes": ["The surface stress is rough: in our test on one face of a metal, it went from 0.8 to 1.9 N/m with the mesh and the thickness.", "Layers, chains or molecules can stay where the learned potential left them, with forces under the limit, so the outer atoms' moves are unsure.", "The cut breaks no bond between nearest neighbours.", "The slab is bare and stoichiometric. A learned potential (PET-OMat) chose its cut and starting positions, from which r²SCAN+rVV10 relaxed it. A reconstruction may have been missed, and no other thickness was tried.", "The values leave out spin–orbit coupling."], "caution": "The crystal's structure or ground state is in some doubt; see the notes after the results.", "structure": {"origin_choice": 2, "cell": {"a": 3.521, "b": 3.928, "c": 9.026}, "sites": [["Ti", "2a", 0.25, 0.25, 0.0777], ["N", "2b", 0.25, 0.75, 0.0342], ["I", "2b", 0.25, 0.75, 0.6796]], "relaxed_in": "r²SCAN+rVV10", "starting_structure": "a measured one from the Crystallography Open Database", "slab": {"atoms": 12, "thickness_A": 18.1, "surface_cell": {"a": 3.52, "b": 3.93, "gamma": 90.0}}}, "values": {"surface_energy_J_per_m2": 0.14, "cleavage_energy_meV_per_A2": 18.0, "work_function_eV": 5.47, "tensile_surface_stress_averaged_over_directions_N_per_m": 0.0, "outer_atoms_move_out_from_slab_middle_A": {"I": 0.0}}, "ground_state": {"method": "r²SCAN+rVV10", "program": "dft", "energy_above_hull_meV_per_atom": 0, "magnetic_order": "none"}, "notes_on_the_results": {"notes": ["The slab has a gap of 0.11 eV, at whose middle the Fermi level is taken.", "The remaining notes are on the crystal's structure and ground state.", "In r²SCAN+rVV10, a gap as narrow as this crystal's is often half the real one, or less."]}, "run_times": {"this_property": ["The learned potential PET-OMat, first guess at the structure, which DFT may not use (6 atoms): 13 s on 4 vCPUs (AMD EPYC).", "The learned potential PET-OMat, screening and relaxations of candidate slabs (at most 112 atoms, 12 faces): 2.3 min on 16 vCPUs (AMD EPYC).", "r²SCAN+rVV10 relaxation in a fixed cell (12 atoms, 110 k-points, cell with vacuum, 2 steps): 13 s on 16 vCPUs (Intel Xeon).", "r²SCAN+rVV10 single point, 2 runs: 9 s (12 atoms, 224 k-points, cell with vacuum) and 16 s (6 atoms, 1,792 k-points) on 16 vCPUs (Intel Xeon).", "r²SCAN+rVV10 single point with band energies (12 atoms, 224 k-points, bands at 44 k-points, cell with vacuum): 25 s on 16 vCPUs (Intel Xeon).", "Together these used 55 vCPU-minutes."]}}